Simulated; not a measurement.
{"formula": "Sr2LaSbO6", "space_group": "R-3", "property": "effective masses", "method": {"name": "r²SCAN without spin–orbit coupling or phonons, as the bare bands' conductivity masses, averaged over each edge's carriers at 300 K", "program": "The DFT code and BoltzTraP2 26.3.1", "known_error": "We have no test on bands as narrow as its holes', whose masses depend strongly on the functional, and whose real carriers often hop as small polarons, while in our tests the electrons' masses of 12 semiconductors were 8% off HSE06's."}, "notes": ["A carrier's mass is the harmonic mean over directions.", "The distance to the next band is the least at one k-point, among the states within 0.1 eV of the edge.", "Spin–orbit coupling on its heavy atoms can change the masses markedly.", "Coordinates of k are in the reciprocal axes of the conventional cell.", "The remaining notes are on the crystal's structure and ground state.", "The gap in r²SCAN is typically 20 to 30% too narrow, by our tests."], "caution": "The crystal's structure or ground state is in some doubt; see the notes after the results.", "values": {"electron_mass_mₑ": 0.47, "electron_masses_by_direction_mₑ": {"in the ab plane": 0.47, "along c": 0.46}, "electron_density_of_states_mass_mₑ": 0.46, "effective_density_of_conduction_states_at_300_K_per_cm3": 7.8e+18, "conduction_bottom_at": "Γ", "distance_to_the_next_conduction_band_eV": 0.86, "hole_mass_mₑ": 3.4, "hole_masses_by_direction_mₑ": {"in the ab plane": 3.4, "along c": 3.5}, "hole_density_of_states_mass_mₑ": 7.9, "effective_density_of_valence_states_at_300_K_per_cm3": 5.5e+20, "valence_top_at": "zone-boundary point k = (0.5, 0, 0.5)", "distance_to_the_next_valence_band_eV": 0.06}, "structure": {"cell": {"a": 6.062, "c": 14.357}, "sites": [["Sr", "6c", 0, 0, 0.2623], ["La", "3a", 0, 0, 0], ["Sb", "3b", 0, 0, 0.5], ["O", "18f", 0.0404, 0.433, 0.2475]], "relaxed_in": "r²SCAN", "starting_structure": "a calculated one from the Open Quantum Materials Database"}, "ground_state": {"method": "r²SCAN", "program": "dft", "energy_above_hull_meV_per_atom": 12, "magnetic_order": "none"}, "notes_on_the_results": {"notes": ["The remaining notes are on the crystal's structure and ground state.", "The crystal lies 12 meV per atom above another structure of this formula, one from the Materials Project in space group P2_1/c."]}, "run_times": {"this_property": ["r²SCAN single point with band energies, 2 runs (10 atoms, 4×4×4 k-mesh): 8 s (bands at 15 k-points) and 13 s (bands at 60 k-points) on 4 vCPUs (AMD EPYC).", "r²SCAN single point with band energies, 4 runs (10 atoms, 4×4×4 k-mesh): from 7 s to 14 s (both of those: bands at 320 k-points) on 16 vCPUs (AMD EPYC), summing to 46 s.", "BoltzTraP2, band interpolation and Boltzmann transport (10 atoms, 4 bands, 599 irreducible k-points): 31 s on 4 vCPUs (AMD EPYC).", "Together these used 16 vCPU-minutes."]}}